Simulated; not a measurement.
{"formula": "MnIrSn", "space_group": "F-43m", "property": "relaxed structure and ground state", "method": {"name": "LDA", "program": "dft", "in_general": "The crystal is relaxed with density functional theory in a plane-wave PAW code, using LDA, the local density approximation, with spin. DFT starts from a learned potential's guess (PET-MAD or PET-OMat) where that lies near the starting structure, and from the starting structure too where the guess goes far. A few collinear magnetic orders are tried wherever a moment survives, and the relaxation keeps the starting symmetry unless such an order lowers it. All this is at 0 K, for perfectly ordered crystals, without zero-point energy, spin–orbit coupling, a Hubbard U or long-range dispersion forces.", "caveats": ["Its PAW files were made for PBE, and in tests two programs' LDA formation energies typically differed by 0.01 eV per atom, and by 0.02 in oxides."]}, "caution": "Some of these results are doubtful; see the notes after them.", "values": {"volume_Å3_per_atom": 17.94, "density_g_per_cm3": 11.29, "formation_energy_eV_per_atom": 0.078, "band_gap_eV": 0.0, "magnetic_order": "antiferromagnetic", "net_spin_moment_μB_per_formula_unit": 0.0, "largest_atomic_spin_moment_μB": 3.13}, "structure": {"cell": {"a": 5.993}, "sites": [["Mn", "4a", 0, 0, 0], ["Ir", "4c", 0.25, 0.25, 0.25], ["Sn", "4b", 0.5, 0.5, 0.5]], "relaxed_in": "LDA", "starting_structure": "a calculated one from the Open Quantum Materials Database", "before_relaxation": {"space_group": "F-43m", "cell": {"a": 6.149}, "sites": [["Mn", "4a", 0, 0, 0], ["Ir", "4c", 0.25, 0.25, 0.25], ["Sn", "4b", 0.5, 0.5, 0.5]]}}, "notes_on_the_results": {"notes": ["Relaxed MnIrSn: space group F-43m, 3 atoms in the primitive cell, 17.94 Å³ per atom, 11.29 g/cm³", "Neighbours: Mn has 4 Ir at 2.60 Å and 6 Sn at 3.00 Å. Ir has 4 Mn at 2.60 Å and 4 Sn at 2.60 Å. Sn has 4 Ir at 2.60 Å and 6 Mn at 3.00 Å.", "Formation energy: 0.078 eV per atom, from α-Mn (space group I-43m), fcc Ir (space group Fm-3m) and white Sn (space group I4_1/amd; LDA puts this form 18 meV per atom lower than grey Sn).", "Magnetism: antiferromagnetic, with no net moment. Spins are opposed in half of the Mn–Mn pairs at 4.24 Å and in all at 5.99 Å. The spins form alternating (111) layers, 3.5 Å apart. The moments within atomic spheres, whose radii are about 0.4 of each atom's shortest bond and so grow with it, are Mn ±3.13, Ir ±0.04 μB.", "This is the lowest state found from six collinear starts. On the structure relaxed from parallel spins, rougher runs with fewer k-points give the states these energies in meV per Mn, by the share of Mn–Mn pairs that are opposed: 2/3 at 4.24 Å and none at 6.00 Å, −162; this order (half at 4.24 Å and all at 6.00 Å), −157; 2/3 at 4.24 Å and 1/3 at 6.00 Å, −154; 7/12 at 4.24 Å and half at 6.00 Å, −140; parallel, 0. With each relaxed and with the full k-points, this state lies 175 meV per Mn below parallel spins. The order that is lowest in the list ends 10.4 meV per Mn above this one. The list leaves out further states, from −105 up.", "This order shifts atoms by up to 0.04 Å, which is averaged out in the structure above.", "Band gap (LDA): none, so it is a metal. The density of states at the Fermi level, averaged over about 0.1 eV, is 0.59 per eV per atom."]}, "run_times": {"this_calculation": ["The learned potential PET-OMat, first guess at the structure, which DFT may not use (3 atoms): 10 s on 4 vCPUs (AMD EPYC).", "LDA single point, 12 runs (spin-polarised): from 3 s (3 atoms, 6×6×6 k-mesh) to 64 s (12 atoms, 216 k-points, light settings) on 4 vCPUs, summing to 3.5 min.", "LDA single point (12 atoms, 256 k-points, spin-polarised, light settings): 11 s on 16 vCPUs (Intel Xeon).", "LDA relaxation, 3 runs (spin-polarised): from 5 s (3 atoms, 9×9×9 k-mesh, 4 steps) to 20 s (6 atoms, 392 k-points, 5 steps) on 4 vCPUs (AMD EPYC), summing to 44 s.", "LDA relaxation (6 atoms, 810 k-points, spin-polarised, 4 steps): 13 s on 16 vCPUs (Intel Xeon).", "LDA single point with band energies (6 atoms, 864 k-points, bands at 213 k-points, spin-polarised): 10 s on 16 vCPUs (AMD EPYC).", "Together these used 27 vCPU-minutes."]}}